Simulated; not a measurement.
{"property": "binding of a point defect to a dislocation", "host": "GaSb", "host_structure": "zinc-blende", "dislocation": "30° Shockley partial", "burgers_vector": "1/6⟨112⟩, 2.50 Å long", "line": "⟨110⟩", "glide_plane": "{111}", "core": "Ga core", "form": "glide set, with its core atoms paired along the line", "defect": "B in place of Ga", "series": ["Substitutes for Ga, and its vacancy, at the 30° Shockley partial (Ga core) in GaSb, by defect", "B in place of Ga at the dislocations of GaSb, by dislocation"], "definition": "The defect's energy in the perfect crystal less that at its best place found at the core, each over the same cell without it, so that a positive value means attraction. The defect is defined by the atoms added and removed, and may take any shape. The main value has the Fermi level at the middle of each method's own gap, and on each side the charge that HSE06 makes stable there, among those found. The cores' own bands keep their filling.", "cell": "A periodic cell of 576 atoms, 17.3 Å long along the line, has two straight dislocations of opposite sign, joined by a ribbon of intrinsic stacking fault. Each lies 21 Å from the nearest other, and the cell was strained to cancel its mean stress, except along the line. The two cores are chemically unlike, and can carry opposite charges, which shifts each one's electrostatic potential. One dislocation takes the defect.", "method": "Plane-wave PAW DFT in our DFT code, at 0 K, with no vibrations or spin–orbit coupling. Every run has a cutoff of 330 eV (the middle of its fade, and below the program's default for many elements), with our DFT code's larger frozen core for Sb, and Gaussian smearing of 0.01 eV. r²SCAN relaxed the structures, at its own lattice. The values in HSE06 and a dielectric-dependent r²SCAN hybrid (6.4% exact exchange, which is 1/ε∞ in r²SCAN) are single points on those. Each supercell's energy follows our DFT code's search for lower electronic states, magnetic ones included. The reference is a perfect supercell of 576 atoms with the same length along the line. Forces are under 0.02 eV/Å, at the k-point (¼, ¼, ¼). Charged cells have Kumagai and Oba's correction, with r²SCAN's static permittivity (a mean of 16.8), and the two cells are aligned by the potential at the atoms farthest from the cores. A charge counts only where our own test finds its carriers bound to the defect, and not spread through the cell or along a core. A carrier that only a hybrid's own relaxation would trap is missed.", "search": "At the core the learned potential PET-MAD made 62 relaxations, from unlike sites and from random leaps. At each charge of the main search another learned potential relaxed 42 starts. DFT relaxed 17 structures: the lowest of those and some sites picked for their strain or bonding, and at other charges its own lowest and some with a bond opened. The perfect crystal was searched likewise, with 3 in DFT.", "known_errors": "This kind of calculation missed its small check against measurements. In Si, r²SCAN binds neutral O 44% and neutral B 90% more strongly than measured, and neutral Au 53% more weakly, though measurements average over sites. A weaker check of sites, mostly against images of nitride alloys, passed with 9 of 10: in eight cases in GaN, AlN and diamond (four from one experiment) r²SCAN puts the solute on the observed side of the core, as its size alone would, and in GaN it picks the dislocation that gathers more Al, but not the one that gathers more Mg. Binding energies in other hosts, and the charge levels, are unchecked. In 15 repeats, a cell with 1.8 times the atoms changed r²SCAN's binding by 0.025 eV (3%) on average, and by up to 0.08 eV (20%) for a charged dopant in GaAs. In 5, a longer line changed it by 0.016 eV (1%) on average. In 29 random cases, two searches from different seeds, one twice as wide and neither with exchanges of atoms, gave main values within 0.05 eV in 25. For a vacancy and an interstitial in SiC they differed by 0.6 and 0.7 eV (19 and 66%). In 6 cases the energy at some charge differed by over 0.1 eV, so the other charges and the levels are less sure. On 67 bindings in 14 semiconductors, r²SCAN in VASP differed by 0.024 eV (2%) on average, and at most by 0.18 eV (43%), for Cu in InP. That leaves out five in which VASP ended in another spin state, and those in which it gave no value. In 58 tests of r²SCAN, PBEsol and RPBE on small cells, these settings gave forces within 0.5% of those at 600 eV with the default cores.", "doubts": ["Some of these results are doubtful; see the notes after them."], "charge": {"at_the_core": 0, "in_the_perfect_crystal": 0}, "binding_energy_eV": {"r²SCAN": 0.34, "HSE06": 0.36, "dielectric-dependent r²SCAN hybrid": 0.35}, "agreement": "All find attraction. They span 0.02 eV, or 6% of their mean size.", "by_charge": {"+2": {"r²SCAN at the core": "4 Sb at 2.33–2.38 Å, 0.0 μB, but not stable while the clean core is neutral, so the core itself may hold these carriers", "r²SCAN in the perfect crystal": "leaves holes in a band"}, "+1": {"r²SCAN at the core": "leaves holes in a band", "r²SCAN in the perfect crystal": "not calculated"}, "0": {"r²SCAN at the core": "4 Sb at 2.31–2.36 Å, 0.0 μB", "r²SCAN in the perfect crystal": "4 Sb at 2.37 Å, 0.0 μB", "binding_eV": {"r²SCAN": 0.34, "HSE06": 0.36}}, "−2": {"r²SCAN at the core": "leaves electrons in a band", "r²SCAN in the perfect crystal": "leaves electrons in a band"}}, "charge_levels": {"about": "Transitions between the charges that count, in eV above the perfect crystal's valence edge, so with no shallow, hydrogen-like ones. HSE06 has only the charges that r²SCAN makes stable in or near its gap, at the core or in the crystal. The core's are given only within the window in which the clean core stays neutral, as judged by the clean array's bands and by opening a bond to trap two carriers.", "r²SCAN": {"crystal's_gap": 0.42, "in_the_perfect_crystal": "none found", "window": [0.09, 0.36], "at_the_core": "none found", "binding_eV_with_the_Fermi_level_at_the_window's_ends": [0.34, 0.34]}, "HSE06": {"crystal's_gap": 0.78, "in_the_perfect_crystal": "none found", "window": [0.1, 0.69], "at_the_core": "none found", "binding_eV_with_the_Fermi_level_at_the_window's_ends": [0.36, 0.36]}}, "by_place": {"about": "r²SCAN's binding at each unlike place that it relaxed, with the charge 0 there and in the perfect crystal.", "columns": ["x from the core's middle (Å)", "y", "the clean site's volume (% over the crystal's)", "nearest atoms", "binding (eV)"], "rows": [[-1.2, 4.1, -4.9, "4 Sb at 2.31–2.36 Å", 0.34], [0.0, 0.7, -4.7, "1 Ga + 3 Sb at 2.21–2.39 Å", 0.23], [0.1, 0.6, -5.2, "1 Ga + 3 Sb at 2.21–2.40 Å", 0.21], [2.6, 4.0, -2.9, "4 Sb at 2.33–2.40 Å", 0.21], [-11.2, 11.0, 0.1, "4 Sb at 2.37–2.38 Å", -0.01, "between the dislocations"], [2.0, -3.2, 5.0, "4 Sb at 2.37–2.44 Å", -0.35]]}, "structures_in_r²SCAN": {"about": "Of the main states. Atoms are given in Å from the guest, with z along the line, and at the core y normal to {111}. The crystal's nearest neighbours are 2.66 Å apart. A Löwdin charge depends on its basis, and suits only a comparison of the two places.", "clean_core": {"period_ang": 8.67, "in_8.67_ang_of_line": {"rings_of_3_4_5_or_7_atoms": {"5": 3}, "atoms_without_their_four_usual_neighbours": {"Ga bonded to 1 Ga and 3 Sb": 2}}, "shortest_and_longest_bonds_ang": {"Ga–Sb": [2.61, 2.76], "Ga–Ga": [2.51, 2.51]}, "least_and_greatest_bond_angle_deg": [87, 130]}, "at_the_core": {"ang_from_the_core's_middle": 4.2, "side": "the extra half-plane's (compressed)", "clean_site's_Voronoi_volume_percent_over_the_crystal's": -4.9, "clean_site's_neighbours": {"Sb": 4}, "electron's_potential_energy_at_the_clean_site_over_the_far_atoms'_eV": 0.29, "nearest_atoms": "4 Sb at 2.31–2.36 Å", "ang_off_its_site": 0.02, "host_atoms_that_moved_over_0.3_bonds": 0, "Lowdin_charge_e": -0.64, "moment_added_to_the_cell_muB": 0.0, "atoms": ["B 0.00 0.00 0.00", "Sb -0.02 2.31 -0.01", "Sb 1.13 -0.85 1.85", "Sb -2.15 -0.95 0.14", "Sb 1.08 -0.84 -1.93", "Ga 1.27 -3.43 1.17", "Ga 1.18 -3.43 -1.32", "Ga -3.59 -0.17 -1.97", "Ga 3.67 -0.09 1.89", "Ga 2.45 3.32 -0.14", "Ga -1.22 3.32 -2.15", "Ga -1.23 3.33 2.15", "Ga 0.03 -0.15 4.23", "Ga -3.59 -0.17 2.27", "Ga 0.03 -0.14 -4.28", "Ga 3.62 -0.10 -2.31", "Ga -2.26 -3.67 0.32"]}, "in_the_perfect_crystal": {"nearest_atoms": "4 Sb at 2.37 Å", "ang_off_its_site": 0.0, "host_atoms_that_moved_over_0.3_bonds": 0, "Lowdin_charge_e": -0.61, "moment_added_to_the_cell_muB": 0.0, "relaxation_volume_from_the_cell's_pressure_ang3": -25.3, "atoms": ["B 0.00 0.00 0.00", "Sb 0.00 2.37 0.00", "Sb -2.23 -0.79 0.00", "Sb 1.12 -0.79 1.94", "Sb 1.12 -0.79 -1.94", "Ga -1.23 3.46 2.13", "Ga -1.23 3.46 -2.13", "Ga -3.67 0.00 2.13", "Ga -3.67 0.00 -2.13", "Ga 2.46 3.46 0.00", "Ga -2.44 -3.47 0.00", "Ga 1.22 -3.47 2.12", "Ga 3.68 0.00 2.12", "Ga 1.22 -3.47 -2.12", "Ga 3.68 0.00 -2.12", "Ga 0.00 0.00 4.26", "Ga 0.00 0.00 -4.26"]}}, "notes_on_the_results": {"doubts": ["Our DFT code warned of gap_may_close in HSE06 and the dielectric-dependent r²SCAN hybrid."]}, "run_times": ["r²SCAN relaxation of the host alone in the dipole's cell, with a search for lower electronic states, in our DFT code (576 atoms): 65 s on one H100.", "a search of a defect's sites and shapes, with the learned potential PET-MAD, 2 runs (576 atoms): 228 to 294 s each on 16 vCPUs (AMD EPYC).", "r²SCAN relaxation of the defect in the dipole's cell, with a search for lower electronic states, in our DFT code, 17 runs (576 atoms): 60 to 169 s each on one H100.", "relaxations with a learned potential, and not DFT, 7 runs (576 atoms): 5 to 8 s each on one shared H100.", "r²SCAN relaxation of the host after the guest has left, in the dipole's cell, with a search for lower electronic states, in our DFT code (576 atoms): 79 s on one H100.", "HSE06 single point of the defect in the dipole's cell, with a search for lower electronic states, in our DFT code, 2 runs (576 atoms): 137 to 143 s each on one H100.", "HSE06 single point of the host alone in the dipole's cell, with a search for lower electronic states, in our DFT code (576 atoms): 136 s on one H100.", "r²SCAN relaxation of carriers that the clean core traps, in the dipole's cell, with a search for lower electronic states, in our DFT code, 2 runs (576 atoms): 66 to 72 s each on one H100.", "HSE06 single point of carriers that the clean core traps, in the dipole's cell, with a search for lower electronic states, in our DFT code (576 atoms): 133 s on one H100.", "dielectric-dependent r²SCAN hybrid single point of the defect in the dipole's cell, with a search for lower electronic states, in our DFT code (576 atoms): 165 s on one H100.", "dielectric-dependent r²SCAN hybrid single point of the host alone in the dipole's cell, with a search for lower electronic states, in our DFT code (576 atoms): 178 s on one H100.", "r²SCAN relaxation of the host alone in the perfect supercell, with a search for lower electronic states, in our DFT code (576 atoms): 57 s on one H100.", "r²SCAN relaxation of the defect in the perfect supercell, with a search for lower electronic states, in our DFT code, 3 runs (576 atoms): 66 to 79 s each on one H100.", "HSE06 single point of the defect in the perfect supercell, with a search for lower electronic states, in our DFT code (576 atoms): 138 s on one H100.", "HSE06 single point of the host alone in the perfect supercell, with a search for lower electronic states, in our DFT code (576 atoms): 136 s on one H100.", "dielectric-dependent r²SCAN hybrid single point of the defect in the perfect supercell, with a search for lower electronic states, in our DFT code (576 atoms): 166 s on one H100.", "dielectric-dependent r²SCAN hybrid single point of the host alone in the perfect supercell, with a search for lower electronic states, in our DFT code (576 atoms): 161 s on one H100."]}